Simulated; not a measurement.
{"series": "HBr* → Br* + H* on NbSi₂(10-12)", "what_changes": "the layer that covers the face", "about": "These values are gathered from the members' own records, and the series may have further members that aren't given here. A pair of members is compared in the methods that have both. The methods disagree on it if two put it in opposite orders, each by more than any stated margin, and it's otherwise too close to tell if one is within that margin. Signs are counted likewise. A percentage is null where the mean size is within the margin. Agreement between methods doesn't show that they're right.", "quantities": [{"quantity": "the top above the free molecule, in eV", "methods_and_checks": ["Plane-wave PAW DFT. rev-vdW-DF2 made the structures and vibrations, from starts that learned potentials proposed, and r²SCAN+rVV10, optB88-vdW and RPBE are single points on those structures. optB88-vdW is close kin to rev-vdW-DF2, so their agreement shows little. RPBE has no dispersion, so it binds large fragments too weakly, to the slab and to each other. A star marks what is adsorbed. Energies are electronic, with no zero-point energy unless they say so. PET-MAD ran with D3 dispersion. A covered cell keeps its whole layer, and no barrier to getting through that is counted. Against 15 barriers of small molecules on Ru, Rh, Ir and NiAl, derived from measurements (three are those of functionals that match molecular beams, one of them RPBE), the mean absolute error was 0.41 eV (46% of the mean size) in rev-vdW-DF2, 0.50 (55%) in r²SCAN+rVV10, 0.35 (39%) in optB88-vdW and 0.16 (18%) in RPBE. On average rev-vdW-DF2 put the 7 from the gas 0.56 eV (77%) too low, the 5 splittings on the surface 0.29 eV (31%) too low and the 3 recombinations 0.28 eV (22%) too high. In rev-vdW-DF2, 29 differences between them of over 0.2 eV (0.87 on average) were 58% off, and 86% had the right sign. So rev-vdW-DF2 missed our pass mark (0.2 eV and 25%, with differences under 50% off and 85% right in sign). RPBE met it. Trends between faces are barely tested. No measured case had a halogen, a precursor or a large ligand, or was on Mo or a silicide. That check is of clean faces. Among spectators only two values were checked, water's binding among O on Ru and CO's barrier to burning among O on Rh (with 0.44 of a layer, against the measured 0.5), and the mean absolute error was 0.18 eV (20% of the mean size) in rev-vdW-DF2, 0.33 (37%) in r²SCAN+rVV10, 0.18 (21%) in optB88-vdW and 0.27 (30%) in RPBE. These are too few for a pass."], "members": [{"member": "none", "note": "The saddle's mode hardly changes the reacting Br–H distance, so it's mainly another motion, such as a turn, a slide or an approach to the slab.", "rev-vdW-DF2": -0.17, "r²SCAN+rVV10": -0.19, "optB88-vdW": -0.18, "RPBE": 0.17}, {"member": "Br*, 10 in the cell, or 6.5 a nm²", "note": "Its own record lists doubts.", "rev-vdW-DF2": 0.39, "r²SCAN+rVV10": 0.41, "optB88-vdW": 0.37, "RPBE": 1.13}], "agreement": {"margin": 0.05, "all methods but RPBE": {"on_each_member's_sign": {"agree": 2, "disagree": 0}, "on_each_pair's_order": {"agree": 1, "disagree": 0}}, "all methods": {"on_each_member's_sign": {"agree": 1, "disagree": 1}, "on_each_pair's_order": {"agree": 1, "disagree": 0}}, "r²SCAN+rVV10 against rev-vdW-DF2": {"on_each_member's_sign": {"agree": 2, "disagree": 0}, "on_each_pair's_order": {"agree": 1, "disagree": 0}, "mean_difference": 0.0, "mean_absolute_difference_as_percent_of_the_mean_size": 7.1, "mean_absolute_difference_in_changes_between_members_as_percent_of_their_mean_size": 7.1}, "optB88-vdW against rev-vdW-DF2": {"on_each_member's_sign": {"agree": 2, "disagree": 0}, "on_each_pair's_order": {"agree": 1, "disagree": 0}, "mean_difference": -0.015, "mean_absolute_difference_as_percent_of_the_mean_size": 5.4, "mean_absolute_difference_in_changes_between_members_as_percent_of_their_mean_size": 1.8}, "RPBE against rev-vdW-DF2": {"on_each_member's_sign": {"agree": 1, "disagree": 1}, "on_each_pair's_order": {"agree": 1, "disagree": 0}, "mean_difference": 0.54, "mean_absolute_difference_as_percent_of_the_mean_size": 192.9, "mean_absolute_difference_in_changes_between_members_as_percent_of_their_mean_size": 71.4}}}]}